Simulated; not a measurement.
{"formula": "Co3O5F", "space_group": "Pmn2_1", "property": "magnetic moments under pressure", "method": {"name": "r²SCAN+U (U = 2.3 eV on Co), from cells of slightly less and more volume with the shape and atoms relaxed, at 0 K", "program": "dft", "known_error": "In our tests of r²SCAN on three strongly magnetic metals, the net moment's fall with pressure was within 12% of the measured one in two of them, but three times too small in YFe₂, and in 29 crystals whose d ln m/d ln V was 1 or more, another meta-GGA found no magnetic order in half, and typically differed by a factor of two in the rest."}, "notes": ["The remaining notes are on the crystal's structure and ground state.", "r²SCAN+U can choose the wrong magnetic order, or give one to a crystal that really has none."], "caution": "The crystal's structure or ground state is in some doubt; see the notes after the results.", "structure": {"cell": {"a": 2.844, "b": 4.403, "c": 12.583}, "sites": [["Co", "2a", 0, 0.2243, 0], ["Co", "2a", 0, 0.2274, 0.3216], ["Co", "2a", 0, 0.2688, 0.6605], ["O", "2a", 0, 0.5635, 0.0867], ["O", "2a", 0, 0.5972, 0.7491], ["O", "2a", 0, 0.8944, 0.2351], ["O", "2a", 0, 0.918, 0.9015], ["O", "2a", 0, 0.9379, 0.572], ["F", "2a", 0, 0.584, 0.4205]], "relaxed_in": "r²SCAN+U (U = 2.3 eV on Co)", "starting_structure": "a calculated one from the Materials Project"}, "values": {"log_moment_slope_with_log_volume": 2.6, "hydrostatic_bulk_modulus_GPa": 188}, "ground_state": {"method": "r²SCAN+U", "program": "dft", "energy_above_hull_meV_per_atom": 170, "magnetic_order": "ferromagnetic"}, "notes_on_the_results": {"notes": ["With 2% less and more volume (steps of 0.02 in ln V), and the shape and atoms relaxed, in the same magnetic order, the pressure changes by +3.90 and −3.62 GPa, which is a bulk modulus of 188 GPa. Each 1% of volume changes a by 0.27%, b by 0.15% and c by 0.58%.", "The integral of the spin density's size, which is 0.32 μB per atom, changes by −5.31% when squeezed and by +5.08% when stretched, so d ln m/d ln V is 2.60. The net moment doesn't change.", "The remaining notes are on the crystal's structure and ground state.", "The crystal comes out as a metal with its U, which suits insulators: a U favours moments, and an order of charges or orbitals that would open a gap can be missed."]}, "run_times": {"this_property": ["r²SCAN+U relaxation in a fixed cell, 8 runs (18 atoms, 546 k-points, spin-polarised): from 67 s to 2.1 min (both of those: 4 steps) on 16 vCPUs, summing to 13 min."]}}